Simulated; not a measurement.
{"formula": "BaCaAgF7", "space_group": "P2_1/c", "property": "electric field gradients and quadrupole couplings", "method": {"name": "r²SCAN", "program": "dft", "known_error": "In our tests on 74 crystals, none a known magnet or with a U, 83 quadrupole couplings lay typically 10% from the measured ones, but small ones can be far off, and in four salts with nearly degenerate d orbitals Fe's Mössbauer splittings were mostly 1.6 to 3 times too large."}, "notes": ["The gradients are for atoms at rest. Vzz is the tensor's principal value of largest size. A coupling is the size of eQVzz/h, for the isotope's tabulated quadrupole moment Q (Stone, IAEA, INDC(NDS)-0833, 2021). A site's number counts its element's sites in the structure's order.", "The gradients are those of the magnetic state, whose order, uneven filling of the orbitals or slight distortion can give a site a gradient or an asymmetry that the structure's symmetry forbids. Where it makes a site's atoms differ, the largest is given. An NQR line leaves out the hyperfine field of that order, which would split it.", "The remaining notes are on the crystal's structure and ground state.", "r²SCAN can choose the wrong magnetic order, or give one to a crystal that really has none."], "caution": "The crystal's structure or ground state is in some doubt; see the notes after the results.", "values": {"sites": {"Ag": {"Vzz_1e21_V_per_m2": -3.41, "asymmetry": 0.14}, "Ba": {"Vzz_1e21_V_per_m2": 5.74, "asymmetry": 0.56, "Vzz_axis": "at 64° to its shortest bond (to F)", "isotope": "137Ba", "quadrupole_coupling_size_MHz": 32.7, "highest_NQR_line_MHz": 17.2}, "Ca": {"Vzz_1e21_V_per_m2": 2.07, "asymmetry": 0.36, "isotope": "43Ca", "quadrupole_coupling_size_MHz": 2.05, "highest_NQR_line_MHz": 0.432}, "F1": {"Vzz_1e21_V_per_m2": 12.5, "asymmetry": 0.09}, "F2": {"Vzz_1e21_V_per_m2": 14.1, "asymmetry": 0.17}, "F3": {"Vzz_1e21_V_per_m2": 12.3, "asymmetry": 0.23}, "F4": {"Vzz_1e21_V_per_m2": 12.2, "asymmetry": 0.03}, "F5": {"Vzz_1e21_V_per_m2": 12.1, "asymmetry": 0.16}, "F6": {"Vzz_1e21_V_per_m2": -1.67, "asymmetry": 0.63}, "F7": {"Vzz_1e21_V_per_m2": 12.7, "asymmetry": 0.07}}}, "structure": {"cell": {"a": 5.693, "b": 10.957, "c": 9.591, "beta": 91.37}, "sites": [["Ag", "4e", 0.1944, 0.1558, 0.2957], ["Ba", "4e", 0.2743, 0.6525, 0.5224], ["Ca", "4e", 0.2943, 0.072, 0.6409], ["F", "4e", 0.0017, 0.1941, 0.7239], ["F", "4e", 0.0835, 0.0536, 0.1269], ["F", "4e", 0.1113, 0.6088, 0.1021], ["F", "4e", 0.2844, 0.2387, 0.4829], ["F", "4e", 0.3442, 0.4925, 0.8994], ["F", "4e", 0.4125, 0.0169, 0.8519], ["F", "4e", 0.4958, 0.2455, 0.2245]], "relaxed_in": "r²SCAN", "starting_structure": "a calculated one from the Materials Project"}, "ground_state": {"method": "r²SCAN", "program": "dft", "energy_above_hull_meV_per_atom": 48, "magnetic_order": "antiferromagnetic"}, "notes_on_the_results": {"notes": ["The remaining notes are on the crystal's structure and ground state.", "The crystal's relaxation moved far from the starting structure.", "Without a U, the gap in r²SCAN of a compound with moments on an open d shell can be several times too narrow."]}, "run_times": {"this_property": ["r²SCAN single point with electric field gradients (40 atoms, 72 k-points, spin-polarised): 1.8 min on 16 vCPUs (AMD EPYC)."]}}